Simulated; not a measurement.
{"property": "adsorption energy", "adsorbate": "aniline", "adsorbate_name": "aniline", "adsorbate_formula": "C6H7N", "surface": "a free monolayer of h-BN", "series": ["Adsorption of aniline on layered materials, changing the material"], "definition": "The energy of the slab with one adsorbate, less those of the relaxed clean slab and the free adsorbate, so that a negative one means binding. It has no zero-point, thermal or spin–orbit term.", "method": "Plane-wave PAW DFT, with a dipole correction and Gaussian smearing of 0.01 eV, extrapolated to none. r²SCAN+rVV10 relaxed the slabs at a cutoff of 570 eV with the Γ point. rev-vdW-DF2, RPBE-D3, HSE06-D3 and ωB97M-V are self-consistent single points on those structures, at 510 eV (570 for ωB97M-V). D3 is the dftd3 library's, with zero damping for RPBE and Becke–Johnson damping for HSE06. The free adsorbate is in a box, at Γ, relaxed from a conformer that the learned potential OrbMol chose. The DFT code's cutoffs are the middle of a smooth edge, and its single points have its search for lower electronic states. The slab's runs have no spin, and that with the adsorbate was tested for a magnetic state.", "slab": "The sheet has the bulk crystal's lattice, and one atom is held so that it can't drift. Its cell has 25 B and 25 N, and one adsorbate on one side, which is 0.74 per nm².", "search": "The learned potential PET-MAD with D3 and another learned potential proposed poses from 240 starts and 50 further moves. DFT took a few steps in 10 trials, and went on to relax 4. The search was for the whole molecule, and didn't look for its reactions, whose products may lie much lower. Starts were put in contact, so a barrier may lie between the gas and a structure here.", "known_errors": "Against 9 measured energies of hydrocarbons, N₂ and CO on graphite or graphene, r²SCAN+rVV10 passed our check. It missed them by 0.01 eV on average (3% of their mean), and changes between like cases by 0.02 eV (7%). The other methods' errors in the energies were 6% in rev-vdW-DF2 and 6% in RPBE-D3. No other layered crystal was checked, so this case counts as unchecked. In 76 adsorptions of molecules on silicon and, less often, its oxide and nitride, mostly weak ones, the mean differences from our values corrected to CCSD(T) were 8% (0.05 eV) for r²SCAN+rVV10, 10% for rev-vdW-DF2, 12% for ωB97M-V, 15% for RPBE-D3 and 17% for HSE06-D3. In 70 random cases, two searches that were at least as thorough as this one differed by over 0.05 eV in five (by up to 1.2 eV, or about 50%), and in a sixth only one of them found a minimum with the molecule whole. So a lower structure is missed in a few per cent or more. In 25 cases, 1.3 to 2 times the area moved the energy by 0.02 eV on average (1%), and 0.19 at most. In 27 cases on nine crystalline faces, a slab half as thick again moved it by 0.01 eV on average (1%) and 0.08 at most, but on rutile TiO₂(110) the thickness moved it by up to 0.3 eV (12%).", "adsorption_energy_eV": {"r²SCAN+rVV10": -0.57, "rev-vdW-DF2": -0.52, "RPBE-D3": -0.51, "HSE06-D3": -0.59, "ωB97M-V": -0.66}, "agreement": "The 5 functionals agree on the sign. They span 0.15 eV, or 26% of r²SCAN+rVV10's value.", "log10_of_the_desorption_rate_per_s": {"about": "Only an estimate, which takes the binding energy for the barrier. Its prefactor of 1e16 per second is assumed, and could be off by two or three powers of ten. Each 0.1 eV of error in the energy is about another, and r²SCAN+rVV10 mostly binds too strongly, so the true rate is probably higher, and may lie outside the range. A reaction may come first.", "150 °C": {"r²SCAN+rVV10": 9, "range_over_the_functionals": [8, 10]}, "300 °C": {"r²SCAN+rVV10": 11, "range_over_the_functionals": [10, 12]}}, "in_r²SCAN+rVV10": {"geometry": {"about": "A bond here is a distance within 0.4 Å of the sum of two covalent radii, or 0.3 Å with H.", "binding": "No atom of it is within bonding distance of the surface, and it has no ordinary hydrogen bond.", "pair_that_comes_nearest_to_a_bond_ang": {"adsorbate C to surface B": 3.24}, "height_of_its_lowest_C_over_the_outermost_B_and_N_ang": 3.18, "largest_move_in_the_slab_but_for_H_ang": {"N": 0.04}, "shortest_distance_to_its_periodic_images_ang": 7.18}, "parts_of_the_energy_eV": {"straining_the_slab": 0.01, "straining_the_adsorbate": 0.0, "joining_the_two_in_those_shapes": -0.58}, "rVV10's_term_within_the_whole_eV": -0.34, "bader_charges_e": {"net_on_the_adsorbate's_atoms": 0.02}, "dipole_of_the_free_adsorbate_debye": 1.7, "shift_of_the_vacuum_level_on_adsorption_eV": 0.2, "structure": {"about": "In Å, from the slab's nearest atom, with z along the outward normal.", "cell_ang": [[12.503, 0.0, 0.0], [-6.251, 10.828, 0.0], [0.0, 0.0, 21.0]], "adsorbate": ["N 0.07 -0.03 3.21", "C -1.14 0.66 3.21", "C -1.15 2.06 3.23", "C -2.36 2.75 3.27", "C -3.57 2.06 3.29", "C -3.55 0.67 3.27", "C -2.35 -0.03 3.23", "H 0.03 -0.97 2.85", "H 0.86 0.48 2.86", "H -0.22 2.61 3.21", "H -2.35 3.83 3.28", "H -4.51 2.60 3.31", "H -4.49 0.12 3.28", "H -2.35 -1.11 3.21"], "nearest_atoms_of_the_slab": ["B 0.00 0.00 0.00", "N 1.25 -0.72 0.02", "N -1.25 -0.72 -0.01", "N 0.00 1.44 -0.01", "B -1.25 2.16 -0.01", "B -2.50 0.00 -0.01", "B -3.75 2.16 0.00", "B 1.25 -2.17 0.03", "B 2.50 0.00 0.03", "B -2.50 4.33 0.01", "B -5.00 0.00 0.01", "B 1.25 2.16 0.02", "B -1.25 -2.17 0.02", "N 2.50 1.44 0.04", "N 0.00 -2.89 0.04", "N -3.75 -0.72 -0.01", "N -1.25 3.61 -0.01", "N -5.00 1.44 0.00", "N -3.75 3.61 0.00", "N -2.50 1.44 -0.03", "B 0.00 4.33 0.02", "B -3.75 -2.16 0.02", "N 1.25 3.61 0.03", "N -2.50 -2.89 0.03", "B -6.25 2.16 0.03", "B -5.00 4.33 0.03", "N -2.50 5.77 0.03", "N -6.25 -0.72 0.03"]}}, "orbital_levels_from_the_vacuum_eV": {"about": "A thin slab's edges differ from a thick crystal's, and may be those of either face. An empty level within 1.2 eV of the vacuum is left out.", "r²SCAN+rVV10": {"clean_slab_over_the_whole_zone": {"highest_filled": -6.03}, "free_adsorbate": {"highest_filled": -5.13}, "clean_slab_on_the_mesh": {"highest_filled": -6.44}, "with_the_adsorbate_on_the_mesh": {"highest_filled": -5.41, "lowest_empty": -1.26, "shares_of_those_on_the_adsorbate": [0.97, 0.83]}}, "HSE06": {"clean_slab_over_the_whole_zone": {"highest_filled": -6.57}, "free_adsorbate": {"highest_filled": -5.62}, "clean_slab_on_the_mesh": {"highest_filled": -7.0}, "with_the_adsorbate_on_the_mesh": {"highest_filled": -5.85, "shares_of_those_on_the_adsorbate": [0.97]}}}, "runs_below": "They are those on the slab with its adsorbate, and any that ran out of memory. The references' had like inputs, and are left out with their warnings. The first steps were stopped after six on purpose, which the DFT code can call a failure.", "run_times": ["relaxations with a learned potential, and not DFT (64 atoms): 25 s on one shared H100.", "search for poses with the learned potential PET-MAD-S 1.6.0 and D3 (64 atoms): 952 s on 16 vCPUs (AMD EPYC).", "r²SCAN+rVV10 first steps from several poses in the DFT code, 3 runs (64 atoms): 99 to 251 s each on 8 vCPUs (AMD EPYC).", "r²SCAN+rVV10 relaxation, 3 runs (64 atoms): 17 to 176 s each on 8 vCPUs (AMD EPYC).", "r²SCAN+rVV10 single point, 2 runs (64 atoms): 82 to 145 s each on 8 vCPUs (AMD EPYC).", "rev-vdW-DF2 and RPBE single points (64 atoms): 23 s on 8 vCPUs (AMD EPYC).", "HSE06 single point (64 atoms): 9 s on one H200.", "ωB97M-V single point (64 atoms): 13 s on one H200."]}